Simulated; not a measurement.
{"formula": "CsLuW2O8", "space_group": "P2/c", "property": "band gap's change with temperature", "method": {"name": "the non-adiabatic theory of Allen, Heine and Cardona, with r²SCAN's electrons and harmonic phonons from displaced atoms in a supercell", "program": "VASP 6.6.1, with our DFT code for the Born charges and the electronic permittivity; UPET 0.3.1 for the learned potentials; phonopy 4.13.0 to test the phonons; and our own scripts for the force constants, the longest polar waves and Fröhlich's estimate", "known_error": "In our tests on tetrahedral group IV, III–V and II–VI semiconductors, 12 slopes near 300 K were typically 12% off measurement, mostly too gentle, and 15 zero-point shifts 40% off (most against the values in Miglio et al., arXiv:2011.12765), mostly too large in size, but other crystals may err far more: in LiH the method missed nearly all of the gap's measured fall from 0 to 300 K."}, "notes": ["The phonons were calculated in one supercell, of 48 atoms and with one wave vector for its electrons, and interpolated to a mesh of 8×14×10, with a correction for longer polar waves.", "A broadening of the levels by 20 meV leaves the polar phonons' part of the slope unsure by about 20%, and usually too steep.", "With Lu and W, spin–orbit coupling can change an edge and its shift.", "Each shift, and each change of the cell, is from the static crystal, whose atoms are at rest. A band edge's shift is positive upward in energy. The edges' wave vectors are the ground state's, and a real or warm crystal may order its valleys otherwise. Excitons, spin–orbit coupling and the phonons' anharmonicity are left out.", "Those runs hold the 4f electrons of Lu in the core.", "Fröhlich's binding, αħω, is what the field of the polar phonons alone would give a carrier at its band edge, and is only for comparison. Its mass is the square of the mean of √m over directions and over the edge's bands, a polar phonon's energy from the edge.", "A band edge's k is in the reciprocal vectors of the cell that is given.", "The remaining notes are on the crystal's structure and ground state.", "In a wide-gap oxide of Ti, V, Nb, Ta, Mo or W, the gap in r²SCAN is typically 0 to 15% below the measured edge of absorption, by our tests."], "caution": "Some of these results are doubtful; see the notes after them.", "values": {"slope_at_300_K_meV_per_K": null, "zero_point_shift_meV": null, "shift_at_300_K_meV": null}, "structure": {"cell": {"a": 9.58, "b": 5.103, "c": 7.36, "beta": 95.17}, "sites": [["Cs", "2e", 0, 0.0868, 0.25], ["Lu", "2f", 0.5, 0.0211, 0.25], ["W", "4g", 0.3121, 0.482, 0.4987], ["O", "4g", 0.145, 0.3913, 0.9573], ["O", "4g", 0.2959, 0.183, 0.6224], ["O", "4g", 0.3346, 0.3442, 0.2662], ["O", "4g", 0.4496, 0.2535, 0.9754]], "relaxed_in": "r²SCAN", "starting_structure": "a measured one from the Crystallography Open Database"}, "ground_state": {"method": "r²SCAN", "program": "our DFT code", "energy_above_hull_meV_per_atom": 0, "band_gap_eV": 3.85, "band_gap_with_spin_orbit_eV": 3.8, "magnetic_order": "none"}, "notes_on_the_results": {"notes": ["No value is given.", "In r²SCAN a phonon branch is imaginary or nearly so between the wave vectors that were calculated.", "Either the crystal is close to a distortion or the interpolation fails, and harmonic averages can't be trusted.", "The run's numbers follow all the same, and may be far off.", "Relaxed again for the vibrations, in the same cell, the atoms move by up to 0.05 Å.", "At a fixed lattice, zero-point motion moves the valence edge (at the zone-boundary point k = (0.5, 0, 0)) by +386 meV and the conduction edge (at Γ) by −429, and so the gap by −815.", "At 300 K these are +505, −592 and −1097 meV.", "For comparison, the long-range field of polar phonons alone would bind a hole by 635 meV (α = 14, with ⟨√m⟩² = 14 electron masses), and an electron by 527 meV (α = 11, with ⟨√m⟩² = 9 electron masses).", "That is Fröhlich's αħω, with ε∞ = 3.7, ε₀ = 17.0 and a mean polar phonon of 48 meV.", "The phonons' mean energy is 44 meV.", "The atoms' root mean square displacements along one axis at 0 and 300 K are, in pm: O 5.8 and 10.4; Cs 4.8 and 14.2; Lu 3.1 and 8.4; W 3.0 and 8.6.", "The crystal distorts, or has imaginary modes at rest or under a slight strain, in the learned potential PET-MAD, which relaxes the structure in place of DFT.", "The thermal expansion is left out, since in the learned potential PET-OMat, which relaxes the structure in place of DFT, some modes change so steeply with strain that the approximation fails by 300 K, as it does near a soft mode or in a very anharmonic crystal.", "Taken at face value it gives a mean linear coefficient of 18.9 × 10⁻⁶/K.", "Without the expansion there are no totals.", "At a fixed lattice, the gap changes by −1.330 meV/K near 300 K.", "None of these shifts is settled.", "Halving that mesh moves the shifts at 0 and 300 K by 3 and 28 meV, and the slope by 0.08 meV/K.", "A hole couples so strongly that it may well trap itself, which this theory leaves out.", "An electron couples so strongly that it may well trap itself, which this theory leaves out.", "Some phonons come out imaginary or next to zero from the interpolation, and the imaginary ones are left out.", "A second run, in a wider supercell, could outlast the 20 hours that a run is given here.", "In VASP's runs for the vibrations, the gap between the wave vectors of the ground state's edges is 3.75 eV before any shift."]}, "run_times": {"this_property": ["Our DFT code, r²SCAN single point (24 atoms, 32 k-points): 14 s on 4 vCPUs (AMD EPYC).", "Our DFT code, r²SCAN DFPT permittivity and Born charges with their ground state (24 atoms, 32 k-points, further k-points of its own for the field's response): 20 s on 16 vCPUs (AMD EPYC).", "The learned potential PET-MAD, relaxation, and quasi-harmonic phonons in supercells (24-atom unit cell): 3.0 min on 16 vCPUs (Intel Xeon).", "The learned potential PET-OMat, relaxation, and quasi-harmonic phonons in supercells (24-atom unit cell): 2.7 min on 16 vCPUs (AMD EPYC)."]}}